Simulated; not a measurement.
{"property": "migration barrier, by several methods", "host": "GaN", "host_structure": "wurtzite", "defect": "interstitial Cl", "charge": -1, "unpaired_electrons": 0, "definition": "The highest point of the lowest path that was found on which the guest can travel without end in at least one direction, counted from the defect's lowest form (a form is a relaxed local minimum), at a fixed charge and spin. As for diffusion in equilibrium, the path needn't pass through that form, though a guest that starts there has to get out of it first. The guest may take a host atom's site while that atom stays beside it (within 3.3 Å for the lowest form, unless the path has a lower one, and about 4.7 Å on the way, or 0.3 Å more in the larger cell). It leaves out the energy to form the defect, and any trapping at others. That path is r²SCAN's, for travel within the (0 0 1) plane. A rough first look in r²SCAN tried the charges +1 and −1. This one was taken as the lowest of those over part of the gap. It needn't be the stable one at a given Fermi level.", "in_every_method": "The structures are r²SCAN's, in fixed supercells on the host's r²SCAN lattice, and the other methods' values are at those. A method shares the doubts of those that it builds on. There is no zero-point, thermal or spin–orbit term, and the two functionals have no added dispersion term. The values are for supercells with no spin polarisation, and a state with opposite moments on two parts of the defect can be lower. A charged cell has a uniform background, and no correction, which would nearly cancel in a barrier.", "check_against_measurements": "Only the two functionals were set against measurements of anything like this defect. The search can miss a lower form or path, which no later method would mend, and a measured barrier can include trapping or be along a harder direction.", "methods": [{"method": "r²SCAN", "program": "dft", "how": "Plane-wave PAW DFT, on the host's r²SCAN lattice, with the supercell fixed and all atoms free. Forms were relaxed from many starts and joined by climbing-image elastic bands, in r²SCAN at 420 eV, in 96 sites with one mean-value k-point. The search then went on from its low forms and hops in 300 sites with one mean-value k-point. In all it took 74 relaxations and 74 bands in r²SCAN. r²SCAN's barrier is from single points on the deciding structures, at 520 eV with 2×2×2 k-points. Those runs were made earlier, and aren't among the times below.", "known_error": "It missed 10 loosely measured barriers of interstitials, most in nitrides, by 0.43 eV on average (at worst 1.15 too low).", "barrier_eV": 1.16}, {"method": "HSE06", "program": "dft", "how": "r²SCAN's value, plus the change from r²SCAN to HSE06 in self-consistent single points, in 96 sites at 520 eV with one mean-value k-point.", "known_error": "With its own structures it did about as well as r²SCAN on those.", "barrier_eV": 1.11}, {"method": "RPA+ on r²SCAN's orbitals", "program": "dft", "how": "r²SCAN's value, plus the change from r²SCAN to exact exchange with random-phase correlation and a local short-range correction, evaluated once on r²SCAN's orbitals. That is for the whole cell of 96 sites at 500 eV, without the cores' correlation, at the one k-point (½, ½, 0).", "known_error": "It wasn't checked on this sort of defect, and was no nearer than r²SCAN to other guests' measured barriers. Another k-point moved its change by up to 0.24 eV in a test with a small gap, and by 0.03 or less in four others.", "barrier_eV": 1.26, "each_run_with_its_scf": ["34.0 minutes on 32 vCPUs, with 26 GiB", "27.4 minutes on 32 vCPUs, with 27 GiB"]}, {"method": "RPA+ on HSE06's orbitals", "program": "dft", "how": "HSE06's value, plus the change from HSE06 to exact exchange with random-phase correlation and a local short-range correction, evaluated once on HSE06's orbitals. That is for the whole cell of 96 sites at 500 eV, without the cores' correlation, at the one k-point (½, ½, 0).", "known_error": "It wasn't checked on this sort of defect, and was no nearer than r²SCAN to other guests' measured barriers. Other k-points moved its change by up to 0.05 eV in five hops in Si and Ge.", "barrier_eV": 1.25, "each_run_with_its_scf": ["40.5 minutes on 32 vCPUs, with 34 GiB", "42.4 minutes on 32 vCPUs, with 34 GiB"]}, {"method": "CCSD(T) embedded in RPA+", "program": "dft", "how": "The value in RPA+ on HSE06's orbitals, plus the change when coupled cluster with singles, doubles and perturbative triples replaces it for 74 electrons on and around 1 Cl, 2 N and 5 Ga, in the same cell and at the same k-point. It keeps about 8 to 11 virtual natural orbitals for each occupied one, with an MP2 correction for more. The rest of the crystal stays in RPA+.", "known_error": "It wasn't checked on this sort of defect, and was no nearer than r²SCAN to other guests' measured barriers. A larger region or more virtual orbitals moved it by up to 0.03 eV in five simple closed-shell hops.", "barrier_eV": 1.21, "each_run_with_its_scf_and_rpa": ["113.0 minutes on 32 vCPUs, with 42 GiB", "101.9 minutes on 32 vCPUs, with 42 GiB"]}], "warnings_in_those_runs": {"correlation_precision": "With these settings, the correlated method runs partly below double precision."}, "structures": {"about": "r²SCAN's places in the smaller cell, in Å, of the atoms near the change, at the minimum and then at the saddle, where like atoms are paired by nearness. The saddle needn't lie beside the minimum, so the arrows needn't show a single hop, and an atom's periodic image may be nearer to the guest than the place that is shown. A star marks CCSD(T)'s region.", "unit_cell_ang": [[3.183, 0.0, 0.0], [-1.591, 2.757, 0.0], [0.0, 0.0, 5.183]], "supercell_ang": [[0.0, 0.0, -10.367], [9.549, -5.513, 0.0], [-9.549, -5.513, 0.0]], "atoms": ["Cl* 0.00 0.00 0.00 → 1.41 -0.32 -0.04", "N* 3.14 0.03 0.98 → 3.26 0.01 1.68", "Ga* 4.77 0.92 1.59 → 4.85 0.95 1.69", "Ga* 3.16 -1.83 1.58 → 3.17 -1.87 1.68", "Ga* 1.60 0.93 1.83 → 1.60 0.98 1.88", "Ga* 3.13 0.03 -1.01 → 3.10 0.03 -1.51", "Ga* -0.01 0.00 -2.07 → 0.04 0.03 -1.74", "N* -0.01 0.00 2.27 → -0.09 0.01 1.92", "Ga 3.27 -0.03 4.21 → 3.26 -0.02 3.99", "N 1.72 0.99 -1.91 → 1.62 1.12 -2.13", "Ga -0.01 -1.86 1.83 → 0.00 -1.88 1.73", "Ga -1.62 0.93 1.83 → -1.67 0.96 1.73", "Ga 1.53 -2.73 -1.01 → 1.57 -2.75 -1.01", "N 1.54 -2.74 0.98 → 1.58 -2.83 0.99", "N 4.81 0.93 3.54 → 4.90 1.00 3.65", "N 0.00 -1.99 -1.91 → -0.04 -1.92 -1.81", "N -1.73 0.99 -1.91 → -1.62 0.94 -1.70", "N 3.19 -1.85 3.53 → 3.18 -1.95 3.63", "N 1.76 1.01 3.81 → 1.61 1.01 3.86", "N 3.16 -1.83 -1.60 → 3.19 -1.89 -1.73", "N 1.59 2.71 0.98 → 1.59 2.72 0.95", "N 4.78 0.92 -1.60 → 4.77 0.93 -1.66", "N 4.78 2.76 0.97 → 4.80 2.76 0.96", "N 6.36 0.00 0.96 → 6.38 0.01 0.96", "N 4.76 -2.75 0.97 → 4.76 -2.76 0.96", "Ga 1.59 2.70 -1.01 → 1.59 2.73 -1.05", "Ga -1.60 2.70 -1.01 → -1.59 2.75 -0.98", "N -1.60 2.71 0.98 → -1.62 2.75 0.96", "Ga -1.55 -2.73 -1.01 → -1.58 -2.75 -1.00", "Ga -3.14 0.03 -1.01 → -3.17 0.00 -0.98"]}, "run_times": ["r²SCAN single point, in the DFT code, 2 runs (97 atoms): 12 s each on 16 vCPUs (AMD EPYC).", "HSE06 single point, in the DFT code, 2 runs (97 atoms): 68 s each on 16 vCPUs (AMD EPYC).", "RPA+ single point on r²SCAN's orbitals, in the DFT code, 2 runs (97 atoms): 1,646 to 2,041 s each on 32 vCPUs (AMD EPYC).", "RPA+ single point on HSE06's orbitals, in the DFT code, 2 runs (97 atoms): 2,431 to 2,544 s each on 32 vCPUs (AMD EPYC).", "CCSD(T) within RPA+ single point on HSE06's orbitals, in the DFT code, 2 runs (97 atoms): 6,114 to 6,781 s each on 32 vCPUs (AMD EPYC)."]}